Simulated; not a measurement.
{"formula": "CdUO4", "space_group": "R-3m", "property": "dielectric response", "method": {"name": "r²SCAN perturbation theory, at 0 K", "program": "dft", "known_error": "In our tests against measurements, in r²SCAN, electronic permittivities over 5, in transition metals' compounds, were typically 16% too high (12 crystals), and static ones from 20 to 40 were 16% off (20, mostly measured at room temperature), but no tested crystal had Pa or a heavier actinide."}, "notes": ["The indices and the reflectance, at normal incidence, hold well below the gap and above the vibrations, and the polarisability is by Clausius and Mossotti's relation. A single permittivity is a mean over directions, and the single index and the reflectance follow from the mean electronic permittivity. The principal indices are listed lowest first, and the birefringence is their spread.", "Tensors have x along a and y in the plane of a and b, and a Born tensor is that of the atom at its site's listed position, with a row for each direction of the field. An element's sites are numbered in the structure's order.", "The listed frequencies are harmonic, at Γ and transverse, with each degenerate set given once. Stability away from Γ wasn't calculated.", "The values leave out spin–orbit coupling.", "The remaining notes are on the crystal's structure and ground state.", "A real form can lie above another if it is made at high pressure or temperature. DFT can also misrank two forms, as r²SCAN puts rutile above anatase, and hcp Co above bcc.", "Where empty 5f levels set the gap, that in r²SCAN can be far narrower than a hybrid functional's, and we haven't tested it against measurement.", "With spin–orbit coupling a gap in r²SCAN is usually too narrow, so it needn't be nearer the real one than the gap without."], "caution": "The crystal's structure or ground state is in some doubt; see the notes after the results.", "values": {"static_permittivity": 21.6, "electronic_permittivity": 6.38, "ionic_permittivity": 15.2, "refractive_index": 2.53, "principal_refractive_indices": [2.387, 2.594, 2.594], "birefringence": 0.207, "reflectance_below_the_gap": 0.187, "electronic_polarisability_Å3_per_formula_unit": 11.6, "static_permittivity_tensor": [[22.8, 0, 0], [0, 22.8, 0], [0, 0, 19.3]], "electronic_permittivity_tensor": [[6.73, 0, 0], [0, 6.73, 0], [0, 0, 5.7]], "born_charges_e": [{"site": "Cd", "mean": 2.79, "tensor": [[2.42, 0, 0], [0, 2.42, 0], [0, 0, 3.52]]}, {"site": "U", "mean": 7.21, "tensor": [[7.47, 0, 0], [0, 7.47, 0], [0, 0, 6.68]]}, {"site": "O1", "mean": -2.69, "tensor": [[-3.52, 0, 0], [0, -3.52, 0], [0, 0, -1.03]]}, {"site": "O2", "mean": -2.31, "tensor": [[-1.43, 0, 0], [0, -1.43, 0], [0, 0, -4.07]]}], "infrared_active_frequencies_cm-1": [94, 156, 275, 363, 380, 467], "permittivity_that_each_adds": [0.55, 2.29, 8.22, 0.01, 1.93, 2.24], "other_optical_frequencies_cm-1": [295, 353, 524, 659], "highest_polar_longitudinal_frequency_cm-1": 701}, "structure": {"cell": {"a": 3.851, "c": 17.637}, "sites": [["Cd", "3a", 0, 0, 0], ["U", "3b", 0, 0, 0.5], ["O", "6c", 0, 0, 0.1378], ["O", "6c", 0, 0, 0.3872]], "relaxed_in": "r²SCAN", "starting_structure": "a measured one from the Crystallography Open Database"}, "ground_state": {"method": "r²SCAN", "program": "dft", "energy_above_hull_meV_per_atom": 17, "magnetic_order": "none"}, "notes_on_the_results": {"notes": ["Of the 15.2 that the ions add to the mean permittivity, 8.22 comes from the vibration at 275 cm⁻¹ (kinetic energy 85% O and 13% U), 2.29 from that at 156 cm⁻¹ (72% Cd, 18% U and 10% O) and 2.24 from that at 467 cm⁻¹ (82% O and 17% U). The lowest vibration that adds 0.1 or more is at 94 cm⁻¹ (70% Cd and 28% U), and adds 0.55. The polar vibrations' mean frequency, weighted by what each adds and taken over inverse squares, is 230 cm⁻¹.", "The lowest optical vibration's kinetic energy is 70% Cd and 28% U, and the highest one's 100% O.", "The structure's symmetry forbids piezoelectricity.", "The remaining notes are on the crystal's structure and ground state.", "The crystal lies 17 meV per atom above another structure of this formula, a measured one (COD 1539975) in space group Cmmm."]}, "run_times": {"this_property": ["r²SCAN DFPT Γ-point phonons, permittivity and Born charges with their ground state (6 atoms, 196 k-points, 256-point k-mesh for the field's response in a reduced basis, 672-point k-mesh for the sum of the electric susceptibility): 3.1 min on 16 vCPUs (Intel Xeon)."]}}